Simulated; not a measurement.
{"formula": "Mg2ZnO3", "space_group": "Cc", "property": "electric field gradients and quadrupole couplings", "method": {"name": "r²SCAN", "program": "dft", "known_error": "In our tests on 74 crystals, 83 quadrupole couplings of various elements lay typically 10% from the measured ones, and within 25% four times in five, though small ones can be far off."}, "notes": ["The gradients are for atoms at rest. Vzz is the tensor's principal value of largest size. A coupling is the size of eQVzz/h, for the isotope's tabulated quadrupole moment Q (Stone, IAEA, INDC(NDS)-0833, 2021). A site's number counts its element's sites in the structure's order.", "The remaining notes are on the crystal's structure and ground state.", "The gap in r²SCAN is typically 20 to 30% too narrow, by our tests."], "caution": "Some of these results are doubtful; see the notes after them.", "structure": {"cell": {"a": 5.581, "b": 9.655, "c": 5.591, "beta": 109.63}, "sites": [["Mg", "4a", 0, 0.0829, 0], ["Mg", "4a", 0.0025, 0.251, 0.5004], ["Zn", "4a", 0.0031, 0.416, 0.0025], ["O", "4a", 0.3751, 0.0837, 0.1251], ["O", "4a", 0.3763, 0.2515, 0.6271], ["O", "4a", 0.3798, 0.4159, 0.1264]], "relaxed_in": "r²SCAN", "starting_structure": "a calculated one from the Alexandria database"}, "values": {"sites": {"Mg1": {"Vzz_1e21_V_per_m2": 0.171, "asymmetry": 0.34, "isotope": "25Mg", "quadrupole_coupling_size_MHz": 0.823, "highest_NQR_line_MHz": 0.241}, "Mg2": {"Vzz_1e21_V_per_m2": 0.111, "asymmetry": 0.58, "isotope": "25Mg", "quadrupole_coupling_size_MHz": 0.536, "highest_NQR_line_MHz": 0.152}, "Zn": {"Vzz_1e21_V_per_m2": 0.33, "asymmetry": 0.8, "Vzz_axis": "at 56° to its shortest bond (to O)", "isotope": "67Zn", "quadrupole_coupling_size_MHz": 0.96, "highest_NQR_line_MHz": 0.262}, "O1": {"Vzz_1e21_V_per_m2": -3.59, "asymmetry": 0.91, "isotope": "17O", "quadrupole_coupling_size_MHz": 2.22, "highest_NQR_line_MHz": 0.596}, "O2": {"Vzz_1e21_V_per_m2": 3.6, "asymmetry": 0.03, "isotope": "17O", "quadrupole_coupling_size_MHz": 2.23, "highest_NQR_line_MHz": 0.668}, "O3": {"Vzz_1e21_V_per_m2": 3.59, "asymmetry": 0.02, "isotope": "17O", "quadrupole_coupling_size_MHz": 2.22, "highest_NQR_line_MHz": 0.666}}}, "ground_state": {"method": "r²SCAN", "program": "dft", "energy_above_hull_meV_per_atom": 94, "magnetic_order": "none"}, "notes_on_the_results": {"notes": ["Where the asymmetry is near 1, Vzz's sign and axis say little.", "The remaining notes are on the crystal's structure and ground state.", "Another structure of this formula, one from the Materials Project in space group P-3m1, lies 60 meV per atom below the crystal."]}, "run_times": {"this_property": ["r²SCAN single point with electric field gradients (12 atoms, 256 k-points): 22 s on 4 vCPUs (AMD EPYC)."]}}